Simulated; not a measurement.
{"formula": "VCrP4", "space_group": "Cm", "property": "altermagnetism and spin splitting", "method": {"name": "r²SCAN", "program": "dft", "known_error": "Its classing of a given order agreed with a second analysis for all 137 antiferromagnets in our tests, so it is as sure as the calculated order and structure."}, "notes": ["The remaining notes are on the crystal's structure and ground state.", "r²SCAN puts the magnetic metals Cr, Fe and Co too low in energy beside many of their compounds, so one that has been made can seem unstable, most of all where that element is among its competing phases.", "r²SCAN can give a metal moments that are too large, or that the real one lacks, and can choose the wrong order."], "caution": "The crystal's structure or ground state is in some doubt; see the notes after the results.", "structure": {"cell": {"a": 8.287, "b": 3.052, "c": 7.136, "beta": 119.19}, "sites": [["V", "2a", 0, 0, 0], ["Cr", "2a", 0.3153, 0, 0.4051], ["P", "2a", 0.0101, 0, 0.6665], ["P", "2a", 0.2976, 0, 0.7264], ["P", "2a", 0.5549, 0, 0.297], ["P", "2a", 0.7604, 0, 0.1084]], "relaxed_in": "r²SCAN", "starting_structure": "a calculated one from the Open Quantum Materials Database"}, "values": {"is_altermagnet": false, "largest_spin_moment_within_a_sphere_μB": 0.63}, "ground_state": {"method": "r²SCAN", "program": "dft", "energy_above_hull_meV_per_atom": 53, "magnetic_order": "antiferromagnetic", "kind_of_order_is_decided_in_this_method": false}, "notes_on_the_results": {"notes": ["In the calculated order, spins are parallel out to 3.05 Å, and opposed in all of the Cr–V pairs at 4.04 Å and in none at 4.14 Å. The real crystal's pattern can be another.", "It isn't an altermagnet, since a translation takes one spin's atoms to the other's, which makes the two spins' bands the same at every k-point. None of the orders that were searched is one.", "The remaining notes are on the crystal's structure and ground state.", "The magnetic order is undecided, since the lowest states are too close to rank with confidence.", "The ground state's bands, in r²SCAN, touch or overlap only slightly, and that functional can close a real gap."]}}